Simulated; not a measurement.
{"material": "amorphous Sn₆₉Zn₁₆Ga₁₅ oxide", "family": "amorphous oxide semiconductors", "design": {"base": "Sn", "second": "Ga", "second_percent": 15, "third": "Zn", "third_percent": 16, "fourth": null, "fourth_percent": 0}, "nominal_atomic_percent": {"Ga": 5.42, "O": 63.83, "Sn": 24.95, "Zn": 5.79}, "method": "One cell of this glass, which learned potentials quenched from the melt and DFT then relaxed. One cell's values scatter about the glass's. Springs kept the hot anions from pairing. So fast a quench leaves more disorder than a real glass has, and the composition may really crystallise or unmix. VASP then calculated the cells in r²SCAN+rVV10 at one k-point, without spin. A cell counts as relaxed if no force is over 0.15 eV/Å. A learned potential proposes how the ions follow a strain or a field, and directions in which it slides are pinned. That can leave one cell's modulus a fifth too high. The moduli are Voigt's averages, an upper bound. Neighbours are counted within 1.32 times the cation's usual distance to its three nearest anions, and their means are over the cations. The mean bond length averages each kind of bond's median. The formation energy is from the elements' crystals and molecules, whose runs had their own cutoff and k-meshes, with no correction. The electrons' responses are plain r²SCAN's. The spectrum is of independent electrons on a finer mesh, with the empty bands raised by HSE06's shift. Tauc's line is fitted where α is 30,000 to 200,000 per cm, and no gap is given where it ends well below the cells' lowest transitions. The index is at 633 nm, from ε∞ in a finite field, with that spectrum's dispersion.", "check_against_measurements": {"summary": "Against measurements on dense films and bulk glasses of oxides and oxynitrides, this method's mean error, and its root-mean-square error in a change, were: density 1% low and 5% (45 cases); Young's modulus 18% low and 21% (29 cases); index 1% high and 3% (34 cases); dielectric constant κ 3% low and 37% (76 cases); Tauc gap 13% low and 23% (31 cases, and 1 with no value). Over amorphous materials of all sorts, they were 1% high and 2% for 50 bond lengths, and 1% high and 13% for 53 coordination numbers. No formation energy or thermal conductivity was compared.", "properties": {"density": {"bar": "met", "least_change_taken_as_resolved": "12%"}, "Young's modulus": {"bar": "missed, with an error in a change of 21% (23% among films), against a bar of 11% and 64% for predicting no change", "least_change_taken_as_resolved": "26%"}, "refractive index": {"bar": "missed, with an error in a change of 4.1% among films, against a bar of 3.5% and 19% for predicting no change", "least_change_taken_as_resolved": "7%"}, "dielectric constant κ": {"bar": "missed, with an error in a change of 37% (45% among films), against a bar of 15% and 90% for predicting no change", "least_change_taken_as_resolved": "57%"}, "mean bond length": {"bar": "missed, with an error in a change of 2.7% among films, against a bar of 2% and 22% for predicting no change", "least_change_taken_as_resolved": "4%"}, "mean coordination number": {"bar": "missed, with an error in a change of 13% (15% among films), against a bar of 10% and 69% for predicting no change", "least_change_taken_as_resolved": "17%"}}}, "atoms_in_the_cell": {"Ga": 6, "O": 65, "Sn": 25, "Zn": 6}, "density_g_per_cm3": 6.263, "youngs_modulus_gpa": 130.455, "mean_coordination": 5.514, "mean_bond_length_angstrom": 2.042, "formation_energy_ev_per_atom": -1.763, "bulk_modulus_gpa": 111.961, "shear_modulus_gpa": 49.952, "failures": [], "structure_from_the_learned_potential": {"cubic_cell_side_angstrom": 10.869, "positions_angstrom": {"Ga": [[8.518, 0.978, 7.823], [10.79, 10.302, 1.513], [5.681, 7.583, 8.715], [2.057, 1.943, 2.665], [0.121, 1.116, 9.692], [4.319, 0.581, 5.788]], "O": [[1.614, 9.326, 7.892], [1.676, 2.457, 4.34], [6.645, 7.405, 7.146], [9.543, 10.458, 2.929], [8.072, 2.159, 9.159], [9.089, 5.918, 0.335], [9.524, 8.447, 6.232], [6.066, 3.129, 2.025], [5.192, 9.113, 9.535], [3.738, 1.666, 1.887], [1.336, 10.55, 10.53], [10.642, 0.287, 5.692], [4.929, 5.99, 9.205], [2.493, 10.565, 5.288], [10.664, 2.97, 10.174], [0.339, 3.374, 6.193], [1.219, 1.648, 8.177], [10.397, 8.002, 8.826], [7.552, 8.268, 1.354], [2.613, 7.503, 10.014], [9.923, 0.479, 0.294], [4.607, 0.09, 4.013], [1.123, 5.919, 0.948], [7.402, 10.283, 7.753], [3.702, 5.459, 2.535], [7.279, 7.721, 4.515], [4.058, 8.335, 4.627], [9.215, 5.056, 8.489], [1.161, 5.73, 3.834], [4.033, 9.876, 1.342], [3.218, 4.92, 10.688], [9.944, 5.558, 5.579], [6.492, 0.168, 10.474], [6.922, 5.485, 2.348], [2.561, 7.881, 2.438], [4.598, 9.989, 6.951], [1.089, 3.305, 1.973], [5.156, 7.335, 0.847], [1.124, 4.894, 9.135], [4.436, 5.527, 4.918], [1.643, 8.046, 5.072], [7.251, 7.403, 9.771], [9.985, 0.14, 8.453], [9.64, 7.666, 3.312], [5.048, 2.774, 4.426], [1.639, 0.052, 2.33], [8.52, 2.822, 0.935], [6.626, 10.504, 2.195], [3.941, 7.273, 7.367], [7.416, 1.804, 3.799], [6.333, 4.385, 7.047], [1.572, 6.148, 6.979], [3.206, 1.825, 6.59], [0.07, 8.518, 0.869], [7.742, 10.275, 4.829], [5.801, 1.326, 6.724], [3.649, 0.294, 9.28], [9.605, 5.012, 2.919], [9.772, 2.597, 3.683], [7.254, 4.38, 4.483], [6.953, 4.591, 10.284], [5.128, 2.241, 9.199], [8.448, 1.95, 6.246], [3.635, 4.09, 8.071], [2.33, 2.235, 10.501]], "Sn": [[5.586, 0.077, 8.581], [8.843, 3.815, 10.068], [7.606, 8.859, 6.243], [2.9, 6.648, 4.132], [8.119, 3.552, 2.698], [2.852, 5.906, 8.58], [3.091, 9.671, 3.386], [6.983, 6.352, 0.575], [0.014, 4.989, 7.362], [8.018, 9.074, 3.138], [3.128, 2.203, 8.583], [3.098, 0.459, 0.332], [1.285, 1.493, 6.11], [9.13, 0.889, 4.54], [5.582, 4.128, 8.88], [5.303, 4.549, 3.337], [5.905, 9.333, 0.6], [3.214, 6.612, 0.92], [5.617, 1.344, 2.861], [10.38, 6.657, 1.771], [1.393, 4.021, 0.121], [1.032, 8.686, 9.813], [6.663, 2.854, 5.757], [0.217, 4.042, 4.179], [2.954, 8.819, 6.481]], "Zn": [[8.102, 1.053, 0.104], [10.751, 7.339, 5.149], [8.389, 6.088, 4.418], [5.472, 6.157, 6.311], [10.616, 9.562, 7.298], [9.01, 6.89, 9.286]]}}, "structure_relaxed_by_dft": {"cubic_cell_side_angstrom": 10.85, "positions_angstrom": {"Ga": [[8.501, 0.974, 7.826], [10.777, 10.273, 1.503], [5.638, 7.577, 8.685], [2.055, 1.934, 2.653], [0.121, 1.122, 9.686], [4.319, 0.584, 5.77]], "O": [[1.618, 9.324, 7.875], [1.672, 2.45, 4.332], [6.654, 7.373, 7.143], [9.538, 10.437, 2.934], [8.047, 2.179, 9.149], [9.066, 5.893, 0.328], [9.482, 8.444, 6.218], [6.043, 3.14, 2.017], [5.154, 9.103, 9.528], [3.744, 1.648, 1.875], [1.331, 10.51, 10.516], [10.624, 0.286, 5.693], [4.916, 5.973, 9.208], [2.494, 10.552, 5.266], [10.641, 2.983, 10.154], [0.346, 3.383, 6.191], [1.208, 1.646, 8.16], [10.445, 7.863, 8.748], [7.552, 8.251, 1.355], [2.613, 7.482, 9.992], [9.904, 0.502, 0.316], [4.627, 0.074, 3.999], [1.119, 5.908, 0.938], [7.379, 10.258, 7.747], [3.698, 5.447, 2.537], [7.239, 7.714, 4.493], [4.064, 8.309, 4.605], [9.195, 5.051, 8.462], [1.162, 5.721, 3.802], [4.035, 9.849, 1.336], [3.227, 4.881, 10.694], [9.931, 5.571, 5.565], [6.478, 0.166, 10.456], [6.903, 5.49, 2.363], [2.543, 7.868, 2.43], [4.615, 9.958, 6.925], [1.083, 3.305, 1.973], [5.144, 7.32, 0.864], [1.139, 4.886, 9.105], [4.423, 5.508, 4.925], [1.636, 8.041, 5.066], [7.217, 7.419, 9.765], [9.965, 0.11, 8.459], [9.632, 7.673, 3.303], [5.033, 2.76, 4.43], [1.641, 0.041, 2.32], [8.501, 2.835, 0.94], [6.62, 10.48, 2.185], [3.956, 7.271, 7.362], [7.403, 1.799, 3.786], [6.331, 4.366, 7.058], [1.62, 6.117, 6.93], [3.208, 1.834, 6.58], [0.044, 8.489, 0.84], [7.715, 10.267, 4.824], [5.79, 1.335, 6.742], [3.632, 0.289, 9.244], [9.587, 5.012, 2.916], [9.75, 2.603, 3.693], [7.235, 4.374, 4.489], [6.934, 4.593, 10.274], [5.103, 2.232, 9.226], [8.439, 1.945, 6.239], [3.632, 4.079, 8.049], [2.302, 2.214, 10.488]], "Sn": [[5.572, 0.079, 8.568], [8.829, 3.836, 10.058], [7.562, 8.847, 6.227], [2.89, 6.632, 4.135], [8.104, 3.557, 2.703], [2.861, 5.893, 8.556], [3.103, 9.651, 3.365], [6.969, 6.344, 0.582], [0.02, 5.014, 7.345], [8.005, 9.067, 3.135], [3.114, 2.203, 8.57], [3.093, 0.443, 0.32], [1.287, 1.498, 6.1], [9.115, 0.887, 4.531], [5.568, 4.108, 8.884], [5.291, 4.543, 3.344], [5.906, 9.305, 0.59], [3.209, 6.595, 0.92], [5.616, 1.344, 2.843], [10.356, 6.639, 1.766], [1.39, 4.018, 0.119], [1.021, 8.653, 9.777], [6.655, 2.844, 5.758], [0.221, 4.041, 4.174], [2.957, 8.809, 6.468]], "Zn": [[8.078, 1.066, 0.118], [10.713, 7.367, 5.109], [8.363, 6.09, 4.417], [5.484, 6.115, 6.316], [10.608, 9.555, 7.256], [8.955, 6.904, 9.235]]}}, "run_times": ["melt and quench on the learned potential PET-MAD-S 1.6 (with VASP's single points, to correct its pressure), 6 runs (100 to 102 atoms): 2,301 to 5,066 s each on 16 vCPUs (AMD EPYC, Intel Xeon).", "r²SCAN+rVV10 relaxation in VASP, 6 runs (100 to 102 atoms): 998 to 7,135 s each on 16 vCPUs (AMD EPYC).", "r²SCAN response to a field in VASP, 4 runs (100 to 102 atoms): 1,821 to 5,126 s each on 16 vCPUs (AMD EPYC).", "r²SCAN+rVV10 force constants in VASP, 4 runs (100 to 102 atoms): 1,839 to 2,130 s each on 16 vCPUs (AMD EPYC, Intel Xeon).", "r²SCAN+rVV10 elastic constants in VASP, 6 runs (100 to 102 atoms): 2,291 to 4,644 s each on 16 vCPUs (AMD EPYC, Intel Xeon).", "HSE06 levels in VASP, 4 runs (100 to 102 atoms): 294 to 629 s each on 16 vCPUs (AMD EPYC).", "r²SCAN optical spectrum in VASP, 4 runs (100 to 102 atoms): 1,517 to 2,624 s each on 16 vCPUs (AMD EPYC)."]}